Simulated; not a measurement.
{"formula": "Ba2AlCrTe5", "space_group": "Cmc2_1", "property": "effective masses", "method": {"name": "r²SCAN+rVV10 without spin–orbit coupling or phonons, as the bare bands' conductivity masses, averaged over each edge's carriers at 300 K", "program": "The DFT code and BoltzTraP2 26.3.1", "known_error": "We have no test on magnets, whose masses depend strongly on the functional."}, "notes": ["A carrier's mass is the harmonic mean over directions.", "The distance to the next band is the least at one k-point, among the states within 0.1 eV of the edge.", "Spin–orbit coupling on its heavy atoms can change the masses markedly.", "The moments are held in their order, which a real crystal may have lost at 300 K. Another order, even of nearly the same energy, can halve or double a heavy mass.", "Values are capped at 50 mₑ. A heavier mass is only rough, and the interpolation's noise can make it far too light.", "The remaining notes are on the crystal's structure and ground state.", "Without a U, the gap in r²SCAN+rVV10 of a compound with moments on an open d shell can be several times too narrow.", "With spin–orbit coupling a gap in r²SCAN+rVV10 is usually too narrow, so it needn't be nearer the real one than the gap without.", "r²SCAN+rVV10 can choose the wrong magnetic order, or give one to a crystal that really has none."], "caution": "Some of these results are doubtful; see the notes after them.", "structure": {"cell": {"a": 4.355, "b": 20.108, "c": 13.718}, "sites": [["Ba", "4a", 0, 0.1204, 0], ["Ba", "4a", 0, 0.1308, 0.3752], ["Al", "4a", 0, 0.4325, 0.2508], ["Cr", "4a", 0, 0.2059, 0.6625], ["Te", "4a", 0, 0.0595, 0.6389], ["Te", "4a", 0, 0.2885, 0.0334], ["Te", "4a", 0, 0.3057, 0.3002], ["Te", "4a", 0, 0.3426, 0.6842], ["Te", "4a", 0, 0.4996, 0.4086]], "relaxed_in": "r²SCAN+rVV10", "starting_structure": "a calculated one from the Alexandria database"}, "values": {"electron_mass_mₑ": 0.87, "electron_masses_by_direction_mₑ": {"along a": 0.46, "along c": 0.77, "along b": "over 50"}, "electron_density_of_states_mass_mₑ": 1.8, "effective_density_of_conduction_states_at_300_K_per_cm3": 6e+19, "distance_to_the_next_conduction_band_of_its_spin_eV": 0.26, "hole_mass_mₑ": 0.77, "hole_masses_by_direction_mₑ": {"along a": 0.42, "along c": 0.65, "along b": 42}, "hole_density_of_states_mass_mₑ": 1.3, "effective_density_of_valence_states_at_300_K_per_cm3": 3.9e+19, "distance_to_the_next_valence_band_of_its_spin_eV": 0.0}, "ground_state": {"method": "r²SCAN+rVV10", "program": "dft", "energy_above_hull_meV_per_atom": 55, "magnetic_order": "antiferromagnetic", "kind_of_order_is_decided_in_this_method": false}, "notes_on_the_results": {"notes": ["Electrons: 0.46 mₑ along a, 0.77 along c and over 2200 along b, with a harmonic mean of 0.87. Their density-of-states mass, with all bands and valleys, is 1.80 mₑ. At the edge's own wavevector, the next band of its spin lies 0.42 eV higher. Among the states within 0.1 eV of the edge, that vertical distance falls to about 0.26 eV.", "The real crystal may be a metal, without these band edges.", "The magnetic cell is twice as large as the crystal's primitive cell. That folds the bands, so the next band can be the same one, brought from another wavevector.", "The remaining notes are on the crystal's structure and ground state.", "The magnetic order is undecided, since the lowest states are too close to rank with confidence.", "The ground state's band edges weren't searched for again with spin–orbit coupling, so its gap with that may be too wide."]}, "run_times": {"this_property": ["r²SCAN+rVV10 single point with band energies, 9 runs (36 atoms, 40 k-points, spin-polarised): from 72 s (bands at 2 k-points) to 13 min (bands at 251 k-points) on 16 vCPUs (AMD EPYC), summing to 73 min.", "BoltzTraP2, band interpolation and Boltzmann transport (36 atoms, 24 bands, 582 irreducible k-points): 11 s on 4 vCPUs (AMD EPYC).", "Together these used 19 vCPU-hours."]}}